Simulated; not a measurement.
{"formula": "Y3Rh2In4", "space_group": "P-6", "property": "relaxed structure and formation energy", "method": {"name": "r²SCAN", "program": "dft", "known_error": "On alloys and other crystals with few anions or none in our tests, it missed measured formation enthalpies by 0.05 eV per atom and volumes by 1.5% on average. Its competing phases and elements may have used any of our builds. Put on one zero, their energies agreed within 0.13 meV per atom in nine of ten, but about one magnetic run in fifty ended in another state."}, "notes": ["A learned potential took the relaxation's first steps, and DFT finished it. No distortion of lower symmetry was looked for, except any that an order of spins or orbitals brings, so the crystal may be unstable against one.", "The hull is built from a list of measured and predicted phases of these elements, in the same method. Most of those were relaxed by a learned potential and then loosely by DFT, which in a few left the potential's cell as it was.", "In our tests the cohesive energies of 22 transition metals missed by 0.4 eV per atom on average, and a compound carries its elements' errors in proportion.", "The states at the Fermi level are averaged over about 0.1 eV.", "A label such as Rh1 counts that element's sites, in the structure's order.", "The formation energy is relative to hcp Y (ferromagnetic in r²SCAN, unlike the real metal; the moments lower that metal by about 40 meV per Y atom), fcc Rh and tetragonal In.", "Our list of phases has no other structure of this formula, so none was compared."], "structure": {"cell": {"a": 7.811, "c": 3.819}, "sites": [["Y", "3j", 0.0313, 0.4146, 0], ["Rh", "1a", 0, 0, 0], ["Rh", "1d", "1/3", "2/3", 0.5], ["In", "1f", "2/3", "1/3", 0.5], ["In", "3k", 0.0016, 0.7463, 0.5]], "relaxed_in": "r²SCAN", "before_relaxation": {"source": "a guess, made by putting other elements into another crystal's structure, and relaxing or resizing it with learned potentials", "space_group": "P-6", "cell": {"a": 7.81, "c": 3.809}, "sites": [["Y", "3j", 0.0323, 0.4169, 0], ["Rh", "1a", 0, 0, 0], ["Rh", "1d", "1/3", "2/3", 0.5], ["In", "1f", "2/3", "1/3", 0.5], ["In", "3k", 0.002, 0.747, 0.5]]}}, "values": {"formation_energy_eV_per_atom": -0.789, "energy_above_hull_meV_per_atom": 0, "cohesive_energy_eV_per_atom": 4.44, "band_gap_eV": 0.0, "states_at_fermi_level_per_eV_per_atom": 0.55, "unenhanced_sommerfeld_coefficient_mJ_per_K2_per_mol_of_atoms": 1.29, "density_g_per_cm3": 7.67, "volume_Å3_per_atom": 22.42, "magnetic_order": "none", "dimensions_of_bonding": 3, "is_polar": false, "nearest_neighbours_Å": {"Rh–In": 2.76, "Y–Rh": 2.91, "In–In": 2.97}, "neighbours": {"Y": "3 Rh (2 at 2.91 and 1 at 3.12 Å) and 8 In (4 at 3.22, 2 at 3.32 and 2 at 3.46 Å)", "Rh1": "6 In at 2.76 Å and 3 Y at 3.12 Å", "Rh2": "6 Y at 2.91 Å and 3 In at 2.95 Å", "In1": "3 In at 2.97 Å and 6 Y at 3.22 Å", "In2": "3 Rh (2 at 2.76 and 1 at 2.95 Å), 1 In at 2.97 Å and 6 Y (2 at 3.22, 2 at 3.32 and 2 at 3.46 Å) [2 more In at 3.44 Å]"}, "shortest_distances_of_other_pairs_Å": {"Y–Y": 3.79, "Rh–Rh": 3.82}, "lowest_mixture_of_other_formulas": [{"formula": "Y3RhIn5", "space_group": "P-62m", "share_of_atoms": 0.5, "formation_energy_eV_per_atom": -0.718, "structure_is_by_analogy": true}, {"formula": "YRhIn", "space_group": "Pnma", "share_of_atoms": 0.5, "formation_energy_eV_per_atom": -0.839, "structure_is_by_analogy": true}], "energy_above_that_mixture_meV_per_atom": -11}, "notes_on_the_results": {"notes": ["The relaxed crystal is itself among the listed phases, one built by analogy with a form of Dy₃Co₂In₄.", "No lower state came from starting with parallel spins."]}, "run_times": {"relaxation_and_ground_state": ["The learned potential PET-MAD, first guess at the structure, which DFT may not use (9 atoms): 14 s on 4 vCPUs (AMD EPYC).", "r²SCAN single point, 5 runs (9 atoms): from 10 s (225 k-points, light settings) to 19 s (225 k-points, spin-polarised, light settings) on 4 vCPUs (AMD EPYC), summing to 71 s.", "r²SCAN relaxation (9 atoms, 250 k-points, 5 steps): 12 s on 16 vCPUs (AMD EPYC).", "r²SCAN single point with band energies (9 atoms, 250 k-points, bands at 152 k-points): 13 s on 16 vCPUs (AMD EPYC).", "Together these used 12 vCPU-minutes."]}}